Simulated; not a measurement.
{"formula": "Mn2FePt", "space_group": "I-4m2", "property": "orbital make-up of the electronic states", "method": {"name": "r²SCAN, with Löwdin's projections of the states", "program": "our DFT code", "known_error": "In our tests on 61 crystals, our DFT code and VASP agreed within 0.05 eV on a centre and 1 point on a share nine times in ten, but another choice of orbitals often changes a share by 10 to 60% of itself, and typically moves a centre by 0.1 eV, or by 0.3 for an early metal's d and 0.7 for a metal's p."}, "notes": ["Our DFT code projects the states on free atoms' orbitals, made orthogonal by Löwdin's method, and our own script averages over energy, so counts and shares are approximate.", "A shell's centre is the mean energy of the middle 80% of its filled states, over all its element's atoms, and its marks are the means around their 10% and 90% points. Its count includes its share of the bonds, so a formally empty shell has one too.", "Energies are from the Fermi level, and states are counted down to −12 eV. A shell may have gaps between its marks, so its centre is a mean and needn't be a level. Weight in a distant band can pull a mark far out, and the centre too.", "Densities of states are of both spins, and are converged to about 5%, except beside narrow peaks and in dips. Those at the Fermi level are averaged over about 0.1 eV, so beside a steep edge they take in its tail.", "The rest of the states lies in shells that aren't named, such as most elements' outer s, or in no orbital, as between the atoms. Most metals' empty p shells aren't projected on, so their neighbours' counts and shares take in part of that weight.", "These states are calculated without spin–orbit coupling, which would split Pt 5d.", "The remaining notes are on the crystal's structure and ground state.", "r²SCAN puts the magnetic metals Cr, Fe and Co too low in energy beside many of their compounds, so one that has been made can seem unstable, most of all where that element is among its competing phases.", "r²SCAN can give a metal moments that are too large, or that the real one lacks, and can choose the wrong order.", "r²SCAN's large moments on Mn made several metals' volumes over 5% too large in our tests."], "values": {"filled_shells": {"Mn 3d": {"electrons_per_atom": 5.6, "centre_eV": -3.19, "lower_mark_eV": -5.2, "upper_mark_eV": -1.2}, "Fe 3d": {"electrons_per_atom": 6.7, "centre_eV": -2.88, "lower_mark_eV": -5.1, "upper_mark_eV": -0.7}, "Pt 5d": {"electrons_per_atom": 9.1, "centre_eV": -4.12, "lower_mark_eV": -5.7, "upper_mark_eV": -1.9}}, "states_at_the_fermi_level_per_eV_per_atom": 0.51, "mean_states_per_eV_per_atom_in_ranges_from_the_fermi_level": {"−1.5 to 0 eV": 0.83, "−0.3 to 0 eV": 0.47, "0 to 0.3 eV": 0.54, "0 to 1.5 eV": 0.84}, "shares_at_the_fermi_level_percent": {"Mn 3d": 37, "Fe 3d": 31, "Pt 5d": 10, "the rest": 23}, "states_at_the_fermi_level_per_eV_per_atom_of_its_element": {"Mn 3d": 0.38, "Fe 3d": 0.63, "Pt 5d": 0.2}}, "structure": {"cell": {"a": 3.747, "c": 7.86}, "sites": [["Mn", "2a", 0, 0, 0], ["Mn", "2c", 0, 0.5, 0.25], ["Fe", "2b", 0, 0, 0.5], ["Pt", "2d", 0, 0.5, 0.75]], "relaxed_in": "r²SCAN", "starting_structure": "a calculated one from the Alexandria database"}, "ground_state": {"method": "r²SCAN", "program": "our DFT code", "energy_above_hull_meV_per_atom": 99, "magnetic_order": "ferrimagnetic"}, "notes_on_the_results": {"notes": ["Within 1.5 eV of the Fermi level the density of states, per eV and atom and averaged over about 0.1 eV, is highest (1.75) at the upper end of that range. Within 1.5 eV of the Fermi level it is lowest (0.45) at −0.25 eV."]}, "run_times": {"this_property": ["Our DFT code, r²SCAN single point with density of states (4 atoms, 11×11×11 k-mesh, 19×19×19 k-mesh for the density of states, spin-polarised): 17 s on 16 vCPUs (AMD EPYC)."]}}